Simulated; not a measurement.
{"formula": "Sc3Co7Ga2", "space_group": "R-3m", "property": "magnetic ground state among collinear orders", "method": {"name": "r²SCAN", "program": "dft", "known_error": "On metals of V to Ni other than oxides and halides in our tests, it told rightly whether a magnet has a net moment or is an antiferromagnet in 82 of 96, made strong magnets' net moments 14% too large on average, and gave moments to 13 of 22 that have no magnetic order. Its competing phases and elements may have used any of our builds. Put on one zero, their energies agreed within 0.13 meV per atom in nine of ten, but about one magnetic run in fifty ended in another state."}, "notes": ["The moments are spins alone, and a site's is that within a sphere whose radius is about 0.4 of its atom's shortest bond.", "A label such as Sc2 counts that element's sites, in the structure's order.", "r²SCAN puts the magnetic metals Cr, Fe and Co too low in energy beside many of their compounds, so one that has been made can seem unstable, most of all where that element is among its competing phases.", "Plain r²SCAN's moments in the antiferromagnetic metals that we tested were about right where the measured ones are large, but 1 to 2 μB too high where those are about 2 μB or less. Plain r²SCAN also gives moments, small or large, to many metals that have no magnetic order."], "caution": "Some of these results are doubtful; see the notes after them.", "values": {"magnetic_order": "antiferromagnetic", "kind_of_order_is_decided_in_this_method": true, "net_moment_μB_per_formula_unit": 0.0, "site_moments_μB": {"Sc2": [0.33, -0.33], "Co1": [1.86, -1.86], "Co2": [1.47, -1.47]}, "list_of_orders": [{"order": "the ground state's order (spins opposed in none of the Co1–Co2 pairs at 2.40 Å, none of the Co2–Co2 pairs at 2.45 Å and all at 4.03 Å)", "energy_meV_per_magnetic_atom": -2.1}, {"order": "parallel spins", "energy_meV_per_magnetic_atom": 0}, {"order": "spins opposed in half of the Co1–Co2 pairs at 2.40 Å, none of the Co2–Co2 pairs at 2.45 Å and all at 4.03 Å", "energy_meV_per_magnetic_atom": 54}]}, "structure": {"cell": {"a": 4.98, "c": 23.127}, "sites": [["Sc", "3a", 0, 0, 0], ["Sc", "6c", 0, 0, 0.1406], ["Co", "3b", 0, 0, 0.5], ["Co", "18h", 0.1655, 0.8345, 0.2481], ["Ga", "6c", 0, 0, 0.333]], "relaxed_in": "r²SCAN", "starting_structure": "a calculated one from the Alexandria database"}, "ground_state": {"method": "r²SCAN", "program": "dft", "energy_above_hull_meV_per_atom": 40}, "notes_on_the_results": {"notes": ["By their coarse meshes of k-points, the list's energies can be several meV off.", "Spins are parallel out to 2.51 Å, and opposed in all of the Co2–Co2 pairs at 3.94 Å and in none at 4.04 Å. The spins form (001) layers 1.9 to 3.9 Å apart, three up and three down.", "This is the lowest state found from 21 collinear starts. The list's distances and energies, per Co, are from rougher runs with fewer k-points, on the structure relaxed from parallel spins. With the two compared states relaxed and with the full k-points, this state lies 8.6 meV per Co below parallel spins. The list leaves out further states, from +72 up."]}}